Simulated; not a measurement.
{"formula": "La5Ir2AgIn2", "space_group": "P4/mbm", "property": "orbital make-up of the electronic states", "method": {"name": "r²SCAN, with Löwdin's projections of the states", "program": "our DFT code", "known_error": "In our tests on 61 crystals, our DFT code and VASP agreed within 0.05 eV on a centre and 1 point on a share nine times in ten, but another choice of orbitals often changes a share by 10 to 60% of itself, and typically moves a centre by 0.1 eV, or by 0.3 for an early metal's d and 0.7 for a metal's p."}, "notes": ["Our DFT code projects the states on free atoms' orbitals, made orthogonal by Löwdin's method, and our own script averages over energy, so counts and shares are approximate.", "A shell's centre is the mean energy of the middle 80% of its filled states, over all its element's atoms, and its marks are the means around their 10% and 90% points. Its count includes its share of the bonds, so a formally empty shell has one too.", "Energies are from the Fermi level, and states are counted down to −12 eV, or −17 for La 5d, In 5s and In 5p. A shell may have gaps between its marks, so its centre is a mean and needn't be a level. Weight in a distant band can pull a mark far out, and the centre too.", "Densities of states are of both spins, and are converged to about 5%, except beside narrow peaks and in dips. Those at the Fermi level are averaged over about 0.1 eV, so beside a steep edge they take in its tail.", "The rest of the states lies in shells that aren't named, such as most elements' outer s, or in no orbital, as between the atoms. Most metals' empty p shells aren't projected on, so their neighbours' counts and shares take in part of that weight.", "The d shell of La is wide enough to take in part of the neighbours' states, so its weight in the filled states and at the Fermi level can be too high.", "The f shell of La is empty in the free atom, so its count is mixed in from other states, and its weight in the filled states and at the Fermi level depends much on the projection.", "These states are calculated without spin–orbit coupling, which would split In 5p and Ir 5d."], "values": {"filled_shells": {"La 5d": {"electrons_per_atom": 2.1, "centre_eV": -2.23, "lower_mark_eV": -4.6, "upper_mark_eV": -0.3}, "La 4f": {"electrons_per_atom": 0.2, "centre_eV": -1.99, "lower_mark_eV": -3.7, "upper_mark_eV": -0.2}, "Ir 5d": {"electrons_per_atom": 7.9, "centre_eV": -2.75, "lower_mark_eV": -3.6, "upper_mark_eV": -1.8}, "Ag 4d": {"electrons_per_atom": 9.7, "centre_eV": -5.25, "lower_mark_eV": -5.4, "upper_mark_eV": -5.0}, "In 5s": {"electrons_per_atom": 1.3, "centre_eV": -5.21, "lower_mark_eV": -6.1, "upper_mark_eV": -2.2}, "In 5p": {"electrons_per_atom": 2.1, "centre_eV": -1.52, "lower_mark_eV": -3.6, "upper_mark_eV": -0.3}}, "states_at_the_fermi_level_per_eV_per_atom": 0.57, "mean_states_per_eV_per_atom_in_ranges_from_the_fermi_level": {"−1.5 to 0 eV": 0.61, "−0.3 to 0 eV": 0.67, "0 to 0.3 eV": 0.57, "0 to 1.5 eV": 0.88}, "shares_at_the_fermi_level_percent": {"La 5d": 55, "In 5p": 14, "La 4f": 7, "Ir 5d": 6, "In 5s": 1, "Ag 4d": 1, "the rest": 16}, "states_at_the_fermi_level_per_eV_per_atom_of_its_element": {"La 5d": 0.63, "La 4f": 0.077, "Ir 5d": 0.17, "Ag 4d": 0.032, "In 5s": 0.04, "In 5p": 0.39}}, "structure": {"cell": {"a": 12.247, "c": 3.839}, "sites": [["La", "2c", 0, 0.5, 0.5], ["La", "8j", 0.0664, 0.2088, 0.5], ["Ir", "4g", 0.361, 0.861, 0], ["Ag", "2a", 0, 0, 0], ["In", "4g", 0.1855, 0.6855, 0]], "relaxed_in": "r²SCAN", "starting_structure": "a calculated one from the Alexandria database"}, "ground_state": {"method": "r²SCAN", "program": "our DFT code", "energy_above_hull_meV_per_atom": 66, "magnetic_order": "none"}, "notes_on_the_results": {"notes": ["Within 1.5 eV of the Fermi level the density of states, per eV and atom and averaged over about 0.1 eV, is highest (1.32) at the upper end of that range. Within 1.5 eV of the Fermi level it is lowest (0.34) at the lower end of that range."]}, "run_times": {"this_property": ["Our DFT code, r²SCAN single point with density of states (20 atoms, 81 k-points, 612-point k-mesh for the density of states): 60 s on 16 vCPUs (AMD EPYC)."]}}